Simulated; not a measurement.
{"formula": "YbMgCdP2", "space_group": "P3m1", "property": "effective masses", "method": {"name": "r²SCAN without spin–orbit coupling or phonons, as the bare bands' conductivity masses, averaged over each edge's carriers at 300 K", "program": "The DFT code and BoltzTraP2 26.3.1"}, "notes": ["A carrier's mass is the harmonic mean over directions.", "The distance to the next band is the least at one k-point, among the states within 0.1 eV of the edge.", "Spin–orbit coupling on its heavy atoms can change the masses markedly.", "Spin–orbit coupling splits a degenerate valence top, and can make the holes' density-of-states mass lighter.", "r²SCAN puts ytterbium's filled 4f states too high, so the holes here may be theirs where a real crystal's aren't.", "The remaining notes are on the crystal's structure and ground state.", "r²SCAN binds trivalent Yb too weakly, by about 0.6 eV for each Yb atom beyond its usual error, and divalent YbCl₂ by 0.4, in our tests against measurement.", "r²SCAN puts ytterbium's filled 4f states too high, so the real gap may be much wider than r²SCAN's.", "With spin–orbit coupling a gap in r²SCAN is usually too narrow, so it needn't be nearer the real one than the gap without."], "caution": "Some of these results are doubtful; see the notes after them.", "values": {"electron_mass_mₑ": 0.32, "electron_masses_by_direction_mₑ": {"in the ab plane": 0.23, "along c": 1.5}, "electron_density_of_states_mass_mₑ": 1.2, "effective_density_of_conduction_states_at_300_K_per_cm3": 3.1e+19, "conduction_bottom_at": "M", "distance_to_the_next_conduction_band_eV": 1.21, "hole_mass_mₑ": 3.8, "hole_masses_by_direction_mₑ": {"in the ab plane": 3.2, "along c": 5.9}, "hole_density_of_states_mass_mₑ": 5.5, "effective_density_of_valence_states_at_300_K_per_cm3": 3.2e+20, "valence_top_at": "Γ", "distance_to_the_next_valence_band_eV": 0.0}, "structure": {"cell": {"a": 4.239, "c": 6.842}, "sites": [["Yb", "1a", 0, 0, 0], ["Mg", "1b", "1/3", "2/3", 0.3657], ["Cd", "1c", "2/3", "1/3", 0.6389], ["P", "1b", "1/3", "2/3", 0.764], ["P", "1c", "2/3", "1/3", 0.2446]], "relaxed_in": "r²SCAN", "starting_structure": "a calculated one from the Open Quantum Materials Database"}, "ground_state": {"method": "r²SCAN", "program": "dft", "energy_above_hull_meV_per_atom": 0, "magnetic_order": "none"}, "notes_on_the_results": {"notes": ["Two bands meet at the valence top, to within 5 meV.", "The gap of these bands, 0.11 eV, is well under HSE06's, 1.26, so a light band's mass is probably too light.", "The remaining notes are on the crystal's structure and ground state.", "Spin–orbit coupling takes the ground state's density of states at the Fermi level from 0.00 to 1.45 per eV per atom."], "on_the_method": {"known_error": "We have no test on bands as narrow as its holes', whose masses depend strongly on the functional, and whose real carriers often hop as small polarons."}}, "run_times": {"this_property": ["r²SCAN single point with band energies, 6 runs (5 atoms, 243 k-points): from 13 s (bands at 69 k-points) to 27 s (bands at 320 k-points) on 4 vCPUs (Intel Xeon), summing to 2.0 min.", "BoltzTraP2, band interpolation and Boltzmann transport (5 atoms, 8 bands, 625 irreducible k-points): 53 s on 4 vCPUs (AMD EPYC).", "Together these used 11 vCPU-minutes."]}}